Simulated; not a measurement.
{"formula": "Ca2Ir3Ga5", "space_group": "Ibam", "property": "Mössbauer parameters", "of": {"nucleus": "193Ir"}, "method": {"name": "r²SCAN", "program": "dft", "known_error": "These runs use's own PAW data, which differ from the ground state's."}, "notes": ["Spin–orbit coupling is left out, which can move the gradients at and beside Ir. In our tests it moved some heavy elements' by next to nothing, and Bi's in Bi₂Se₃ by over half."], "values": {"sites": {"Ir1": {"isomer_shift_mm_per_s": -0.31, "quadrupole_splitting_mm_per_s": 1.82, "Vzz_1e21_V_per_m2": 11.1, "asymmetry": 0.64, "Vzz_axis": "along a"}, "Ir2": {"isomer_shift_mm_per_s": 0.03, "quadrupole_splitting_mm_per_s": -2.17, "Vzz_1e21_V_per_m2": -13.4, "asymmetry": 0.55, "Vzz_axis": "at 39° to its shortest bond (to Ga)"}}, "mean_isomer_shift_mm_per_s": -0.08}, "structure": {"cell": {"a": 9.736, "b": 12.756, "c": 5.809}, "sites": [["Ca", "8j", 0.2289, 0.3543, 0], ["Ir", "4a", 0, 0, 0.25], ["Ir", "8j", 0.0827, 0.6497, 0], ["Ga", "4b", 0.5, 0, 0.25], ["Ga", "8g", 0, 0.2027, 0.25], ["Ga", "8j", 0.182, 0.0828, 0]], "relaxed_in": "r²SCAN", "starting_structure": "a guess, made by putting other elements into another crystal's structure, and relaxing or resizing it with learned potentials"}, "ground_state": {"method": "r²SCAN", "program": "dft", "energy_above_hull_meV_per_atom": 0, "magnetic_order": "none"}, "notes_on_the_results": {"notes": ["The parameters are for atoms at rest. Velocities are for the γ ray of 73 keV. The splitting has the sign of eQVzz, for the ground level's tabulated quadrupole moment Q of +751 mb (Stone, IAEA, INDC(NDS)-0833, 2021). A site's number counts its element's sites in the structure's order.", "By Löwdin's projections in the DFT code, Ir1's d orbitals hold 8.07 electrons, and dxy + dx²−y² − (dxz + dyz)/2 − dz² is −0.02, with z along the axis of Vzz; Ir2's d orbitals hold 8.18 electrons, and dxy + dx²−y² − (dxz + dyz)/2 − dz² is +0.17, with z along the axis of Vzz. These counts move charge from anions to cations, so they compare only between sites with like neighbours, and to about 0.03 electron. A positive imbalance makes Vzz more positive, but uneven p orbitals, which aren't counted, often outweigh it.", "The isomer shift is against Ir metal, from the density at the nucleus by a straight line that is fitted to the measured shifts of 7 sites. So few sites make the known error itself unsure, and five of them are complex ions, which we calculated in salts of our own choice."]}, "run_times": {"this_property": ["r²SCAN single point with electric field gradients (20 atoms, 576 k-points): 1.9 min on 4 vCPUs (Intel Xeon).", "r²SCAN single point with electric field gradients on a coarser k-mesh as a check (20 atoms, 288 k-points): 2.0 min on 4 vCPUs (Intel Xeon).", "r²SCAN single point (20 atoms, 288 k-points): 37 s on 16 vCPUs (Intel Xeon).", "Together these used 26 vCPU-minutes."]}}